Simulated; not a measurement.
{"formula": "K3Yb(SO4)3", "space_group": "Cc", "property": "band gap and magnetic moments under pressure", "method": {"name": "r²SCAN, from cells of slightly less and more volume with the shape and atoms relaxed, at 0 K", "program": "dft", "known_error": "In our tests of r²SCAN on nine mostly stiff crystals without moments, the gap's dE/d ln V was on average 1.0 eV from the measured one and its dE/dP 7 meV per GPa, though a soft crystal's error per GPa can be many times that, and those tests say nothing of a magnet's slopes."}, "notes": ["The slopes leave out spin–orbit coupling, which can change them.", "The remaining notes are on the crystal's structure and ground state.", "r²SCAN binds trivalent Yb too weakly, by about 0.6 eV for each Yb atom beyond its usual error, and divalent YbCl₂ by 0.4, in our tests against measurement. It also puts Yb's filled 4f levels too high, which narrows the gap of a compound of divalent Yb or closes it.", "Beside the open 4f shell of trivalent Ce, Eu or Yb, the gap in r²SCAN usually opens at the 4f levels, and was 4 to 8 times too narrow in our tests on five oxides.", "With spin–orbit coupling a gap in r²SCAN is usually too narrow, so it needn't be nearer the real one than the gap without.", "r²SCAN can choose the wrong magnetic order, or give one to a crystal that really has none."], "caution": "Some of these results are doubtful; see the notes after them.", "values": {"gap_slope_with_pressure_meV_per_GPa": 17.6, "gap_slope_with_log_volume_eV": -0.59, "least_direct_gap_slope_with_log_volume_eV": -0.63, "log_moment_slope_with_log_volume": 0.0, "hydrostatic_bulk_modulus_GPa": 33.7}, "structure": {"cell": {"a": 10.318, "b": 14.966, "c": 9.028, "beta": 124.23}, "sites": [["K", "4a", 0, 0.018, 0], ["K", "4a", 0.0975, 0.4363, 0.9063], ["K", "4a", 0.139, 0.2444, 0.2454], ["Yb", "4a", 0.3298, 0.1584, 0.8912], ["S", "4a", 0.2453, 0.357, 0.6268], ["S", "4a", 0.3202, 0.0603, 0.5216], ["S", "4a", 0.4927, 0.31, 0.2406], ["O", "4a", 0.0662, 0.1461, 0.6567], ["O", "4a", 0.0808, 0.3335, 0.4787], ["O", "4a", 0.1222, 0.1918, 0.9359], ["O", "4a", 0.1588, 0.0622, 0.3628], ["O", "4a", 0.247, 0.4436, 0.7036], ["O", "4a", 0.3051, 0.2874, 0.7695], ["O", "4a", 0.322, 0.0681, 0.6872], ["O", "4a", 0.3399, 0.3561, 0.5524], ["O", "4a", 0.357, 0.3598, 0.2062], ["O", "4a", 0.3918, 0.0296, 0.0367], ["O", "4a", 0.4162, 0.1303, 0.5155], ["O", "4a", 0.4482, 0.2166, 0.175]], "relaxed_in": "r²SCAN", "starting_structure": "a calculated one from the Materials Project"}, "ground_state": {"method": "r²SCAN", "program": "dft", "energy_above_hull_meV_per_atom": 0, "band_gap_eV": 0.89, "band_gap_with_spin_orbit_eV": 0.75, "magnetic_order": "ferromagnetic", "kind_of_order_is_decided_in_this_method": false}, "notes_on_the_results": {"notes": ["With 2% less and more volume (steps of 0.02 in ln V), and the shape and atoms relaxed, in the same magnetic order, the pressure changes by +0.71 and −0.63 GPa, which is a bulk modulus of 33.7 GPa. Each 1% of volume changes a by 0.52%, b by 0.27% and c by 0.35%, and the angles too.", "The r²SCAN gap changes by +12 meV when squeezed and by −12 meV when stretched, so dE/d ln V is −0.59 eV and dE/dP is 17.6 meV per GPa.", "The least direct gap changes by +13 meV when squeezed and by −13 meV when stretched, so its dE/d ln V is −0.63 eV and its dE/dP is 18.7 meV per GPa.", "The integral of the spin density's size, which is 0.05 μB per atom, changes by −0.01% when squeezed and by +0.01% when stretched, so d ln m/d ln V is 0.00. The net moment doesn't change.", "A slope of under 1 eV in the volume is within the method's error, so even its sign is unsure.", "The remaining notes are on the crystal's structure and ground state.", "Learned potentials relaxed some other structures of this formula and put them higher, and DFT didn't calculate them, so one may still be lower.", "The magnetic order is undecided, since the lowest states are too close to rank with confidence.", "The ground state's band edges weren't searched for again with spin–orbit coupling, so its gap with that may be too wide."]}, "run_times": {"this_property": ["r²SCAN relaxation in a fixed cell, 9 runs (38 atoms, 4×4×4 k-mesh, spin-polarised): from 6.7 min (6 steps) to 23 min (9 steps) on 16 vCPUs, summing to 2.1 h.", "r²SCAN single point with band energies, 3 runs (38 atoms, 4×4×4 k-mesh, bands at 36 k-points, spin-polarised): 78 to 82 s each on 16 vCPUs (AMD EPYC), summing to 4.0 min.", "Together these used 34 vCPU-hours."]}}